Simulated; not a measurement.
{"formula": "C5H6AgClN4O6", "space_group": "P-1", "property": "electric field gradients and quadrupole couplings", "method": {"name": "r²SCAN+rVV10", "program": "dft", "known_error": "In our tests on 74 crystals, 83 quadrupole couplings of various elements lay typically 10% from the measured ones, and within 25% four times in five, though small ones can be far off."}, "notes": ["The gradients are for atoms at rest. Vzz is the tensor's principal value of largest size. A coupling is the size of eQVzz/h, for the isotope's tabulated quadrupole moment Q (Stone, IAEA, INDC(NDS)-0833, 2021). A site's number counts its element's sites in the structure's order.", "Our tests had no ²H, and no ¹⁴N in a molecule. Where water or a CH₃, NH₃ or NH₄ group turns, a measured coupling is an average, and can be far smaller.", "The remaining notes are on the crystal's structure and ground state.", "r²SCAN+rVV10 puts Cu's and Ag's filled d levels too high, so such a compound's gap is typically 0.6 to 1.1 eV too narrow, and can close."], "caution": "Some of these results are doubtful; see the notes after them.", "structure": {"cell": {"a": 5.426, "b": 8.647, "c": 11.098, "alpha": 73.46, "beta": 82.61, "gamma": 73.62}, "sites": [["Ag", "2i", 0.2051, 0.0423, 0.407], ["C", "2i", 0.0355, 0.2362, 0.6076], ["C", "2i", 0.071, 0.5934, 0.249], ["C", "2i", 0.2567, 0.6731, 0.1954], ["C", "2i", 0.2868, 0.8028, 0.2426], ["C", "2i", 0.3372, 0.3324, 0.5], ["O", "2i", 0.159, 0.9118, 0.8906], ["O", "2i", 0.0845, 0.7123, 0.801], ["O", "2i", 0.2536, 0.2189, 0.9725], ["O", "2i", 0.3674, 0.8761, 0.6944], ["O", "2i", 0.5107, 0.3329, 0.1169], ["O", "2i", 0.4528, 0.8894, 0.1942], ["N", "2i", 0.0754, 0.3578, 0.6532], ["N", "2i", 0.144, 0.8446, 0.3419], ["N", "2i", 0.2011, 0.219, 0.5095], ["N", "2i", 0.269, 0.4209, 0.5837], ["H", "2i", 0.0294, 0.4948, 0.2198], ["H", "2i", 0.1274, 0.1582, 0.0151], ["H", "2i", 0.3229, 0.2484, 0.0371], ["H", "2i", 0.3776, 0.638, 0.1172], ["H", "2i", 0.4337, 0.1495, 0.8795], ["H", "2i", 0.4906, 0.3504, 0.4295], ["Cl", "2i", 0.2752, 0.7919, 0.817]], "relaxed_in": "r²SCAN+rVV10", "starting_structure": "a measured one from the Crystallography Open Database"}, "values": {"sites": {"Ag": {"Vzz_1e21_V_per_m2": -20.7, "asymmetry": 0.2}, "C1": {"Vzz_1e21_V_per_m2": -1.5, "asymmetry": 0.09}, "C2": {"Vzz_1e21_V_per_m2": -3.93, "asymmetry": 0.51}, "C3": {"Vzz_1e21_V_per_m2": 1.61, "asymmetry": 0.8}, "C4": {"Vzz_1e21_V_per_m2": 2.66, "asymmetry": 0.91}, "C5": {"Vzz_1e21_V_per_m2": -2.71, "asymmetry": 0.66}, "O1": {"Vzz_1e21_V_per_m2": 19.8, "asymmetry": 0.04, "isotope": "17O", "quadrupole_coupling_size_MHz": 12.3, "highest_NQR_line_MHz": 3.68}, "O2": {"Vzz_1e21_V_per_m2": 19.6, "asymmetry": 0.05, "isotope": "17O", "quadrupole_coupling_size_MHz": 12.1, "highest_NQR_line_MHz": 3.63}, "O3": {"Vzz_1e21_V_per_m2": -14.3, "asymmetry": 0.72, "isotope": "17O", "quadrupole_coupling_size_MHz": 8.83, "highest_NQR_line_MHz": 2.45}, "O4": {"Vzz_1e21_V_per_m2": 19.7, "asymmetry": 0.02, "isotope": "17O", "quadrupole_coupling_size_MHz": 12.2, "highest_NQR_line_MHz": 3.67}, "O5": {"Vzz_1e21_V_per_m2": 19.7, "asymmetry": 0.06, "isotope": "17O", "quadrupole_coupling_size_MHz": 12.2, "highest_NQR_line_MHz": 3.65}, "O6": {"Vzz_1e21_V_per_m2": 13.1, "asymmetry": 0.12, "isotope": "17O", "quadrupole_coupling_size_MHz": 8.08, "highest_NQR_line_MHz": 2.42}, "N1": {"Vzz_1e21_V_per_m2": -5.44, "asymmetry": 0.67, "isotope": "14N", "quadrupole_coupling_size_MHz": 2.69, "highest_NQR_line_MHz": 2.47}, "N2": {"Vzz_1e21_V_per_m2": 4.63, "asymmetry": 0.69, "isotope": "14N", "quadrupole_coupling_size_MHz": 2.29, "highest_NQR_line_MHz": 2.11}, "N3": {"Vzz_1e21_V_per_m2": 4.31, "asymmetry": 0.74, "isotope": "14N", "quadrupole_coupling_size_MHz": 2.13, "highest_NQR_line_MHz": 1.99}, "N4": {"Vzz_1e21_V_per_m2": 9.3, "asymmetry": 0.79, "isotope": "14N", "quadrupole_coupling_size_MHz": 4.6, "highest_NQR_line_MHz": 4.36}, "H1": {"Vzz_1e21_V_per_m2": 2.7, "asymmetry": 0.06, "isotope": "2H", "quadrupole_coupling_size_MHz": 0.187, "highest_NQR_line_MHz": 0.143}, "H2": {"Vzz_1e21_V_per_m2": 3.81, "asymmetry": 0.12, "isotope": "2H", "quadrupole_coupling_size_MHz": 0.263, "highest_NQR_line_MHz": 0.205}, "H3": {"Vzz_1e21_V_per_m2": 3.71, "asymmetry": 0.12, "isotope": "2H", "quadrupole_coupling_size_MHz": 0.256, "highest_NQR_line_MHz": 0.2}, "H4": {"Vzz_1e21_V_per_m2": 2.84, "asymmetry": 0.09, "isotope": "2H", "quadrupole_coupling_size_MHz": 0.196, "highest_NQR_line_MHz": 0.152}, "H5": {"Vzz_1e21_V_per_m2": 1.68, "asymmetry": 0.24, "isotope": "2H", "quadrupole_coupling_size_MHz": 0.116, "highest_NQR_line_MHz": 0.094}, "H6": {"Vzz_1e21_V_per_m2": 2.82, "asymmetry": 0.05, "isotope": "2H", "quadrupole_coupling_size_MHz": 0.195, "highest_NQR_line_MHz": 0.148}, "Cl": {"Vzz_1e21_V_per_m2": 0.33, "asymmetry": 0.51, "Vzz_axis": "at 72° to its shortest bond (to O)", "isotope": "35Cl", "quadrupole_coupling_size_MHz": 0.661, "highest_NQR_line_MHz": 0.345}}}, "ground_state": {"method": "r²SCAN+rVV10", "program": "dft", "energy_above_hull_meV_per_atom": 538, "magnetic_order": "none"}, "notes_on_the_results": {"notes": ["By Löwdin's projections, Cl's p orbital along the axis of Vzz holds 1.01 electrons, and the two across it 1.01 each on average. These counts move charge from anions to cations, so they compare only between sites with like neighbours, and to about 0.03 electron. In our tests an imbalance of under 0.2 electron followed the gradient poorly.", "Where the asymmetry is near 1, Vzz's sign and axis say little.", "The remaining notes are on the crystal's structure and ground state.", "The crystal's relaxation moved far from the starting structure.", "Its volume ends 6% smaller than in the measured structure from which it began. The calculation leaves out thermal and zero-point expansion."]}, "run_times": {"this_property": ["r²SCAN+rVV10 single point with electric field gradients (46 atoms, 105 k-points): 38 s on 16 vCPUs (Intel Xeon).", "r²SCAN+rVV10 single point (46 atoms, 105 k-points): 58 s on 16 vCPUs (Intel Xeon).", "Together these used 26 vCPU-minutes."]}}